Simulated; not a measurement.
{"formula": "MnPtZnGa", "space_group": "I-4m2", "property": "optical response and colour of a metal", "method": {"name": "r²SCAN", "program": "dft", "known_error": "In our tests on 21 metals, its reflectance near 633 nm missed the measured one by 4 percentage points in the median, but by 19 to 28 in copper, TiN and AuAl₂, and in an earlier test by 38 in VN."}, "notes": ["The spectrum is that of independent particles, without local fields or spin–orbit coupling. The free electrons' damping isn't calculated, but taken as 0.1 eV. The transitions between bands are smeared by 0.1 eV, and their lifetimes, which would smooth peaks and dips, are left out.", "A reflectance is a flat surface's at normal incidence, and the colour is that of its mirror reflection in daylight. They and ε are means over polarisations. The film is free-standing and has that mean ε, and the sunlight is AM1.5G. The sphere is far smaller than the wavelength, and a value for a range is a mean over photon energy. The dip is the lowest clear local minimum from 390 to 750 nm, and its place is only rough.", "These are the figures of the magnetic order that is given, and can change much with that order. The plasma energy and colour can be far off if the moments are false.", "The lowest plasmon is taken as the first energy at which ε₁ rises through zero with an ε₂ under 2, or under 5 if that zero is sharp. The strongest peak of energy loss can lie far higher. Over 8 eV ε₁ often grazes zero, so the plasmon can be many eV wide, and another zero could have counted. Its energy hasn't been tested against measurement.", "The remaining notes are on the crystal's structure and ground state.", "r²SCAN can give a metal moments that are too large, or that the real one lacks, and can choose the wrong order."], "caution": "The crystal's structure or ground state is in some doubt; see the notes after the results.", "structure": {"cell": {"a": 3.977, "c": 7.259}, "sites": [["Mn", "2a", 0, 0, 0], ["Pt", "2b", 0, 0, 0.5], ["Zn", "2c", 0, 0.5, 0.25], ["Ga", "2d", 0, 0.5, 0.75]], "relaxed_in": "r²SCAN", "starting_structure": "a calculated one from the Open Quantum Materials Database"}, "values": {"unscreened_plasma_energy_of_free_electrons_eV": 3.58, "least_unscreened_plasma_energy_over_polarisations_eV": 3.24, "polarisation_of_plasmon_and_onset": "across c", "lowest_plasmon_eV": 15.93, "interband_onset_eV": null, "reflectance_percent": {"450 nm": 62, "550 nm": 54, "633 nm": 53, "650 nm": 53}, "permittivity_at_633_nm": {"ε1": 11, "ε2": 24}, "dip_in_reflectance": {"wavelength_nm": 720, "reflectance_percent": 51}, "interband_ε2": {"0.5 eV": 39, "0.75 eV": 37, "1 eV": 32, "1.25 eV": 23, "1.5 eV": 23, "2 eV": 24, "3 eV": 16, "5 eV": 7.9}, "colour_CIELAB": {"L*": 79, "a*": 0, "b*": -6, "C*": 6}, "sunlight_absorbed_by_an_opaque_piece_percent": 44, "daylight_through_a_10_nm_film_percent": 16, "width_of_hyperbolic_range_eV": 0.0, "absorption_of_a_small_sphere_in_water_um2_per_um3": {"400 to 700 nm": 11, "700 to 1350 nm": 4.8}, "mean_interband_ε2_from_800_to_2500_nm": 31}, "ground_state": {"method": "r²SCAN", "program": "dft", "energy_above_hull_meV_per_atom": 54, "magnetic_order": "antiferromagnetic"}, "notes_on_the_results": {"notes": ["The free electrons' plasma energy is 3.58 eV (3.7 across c and 3.2 along c). The plasmon is given for light polarised across c, where the crystal conducts best. That polarisation's ε₁ first rises through zero at 0.61 eV, but with an ε₂ of 43 that is too damped to count as a plasmon. The lowest zero that is sharp, or has little loss, is the plasmon at 15.93 eV.", "Up to 8 eV, the mean ε₂ of the transitions between bands has a local peak of 32 at 2.5 eV. For light polarised across c, the ε₂ of the transitions between bands is already over 1 at 0.3 eV, the lowest energy that is looked at, so no onset is given. A clear window, in which it stays under 1 just above the plasmon, is looked for only where the plasmon lies under 5 eV.", "The absorption of a small sphere of it in water has no strong, clear peak between 0.5 and 5 eV, but rises to 66 μm² per μm³ by 5 eV. The sphere's plasmon needs ε₁ near −3.5 and a small ε₂.", "From 3.52 eV to 4.47 eV, ε₁ is negative for one polarisation and positive for another, and that is the widest of several such stretches. But to count as hyperbolic it has to be larger in size than ε₂ in both, and no such range is 0.05 eV wide. Within that stretch it comes nearest at 3.88 eV, where ε is 2.7 + 9.8i across c and −5.2 + 11i along c.", "The remaining notes are on the crystal's structure and ground state.", "The crystal's relaxation began in space group F-43m with 4 atoms in the primitive cell, and didn't keep that symmetry.", "Against the structure on which the magnetic orders were first compared, the lowest one's relaxation strains the crystal by up to 16.9%."]}, "run_times": {"this_property": ["r²SCAN single point with independent-particle optics (8 atoms, 2,048 k-points, 115 bands, k·p interpolation between the k-points, spin-polarised): 2.6 min on 16 vCPUs (Intel Xeon)."]}}